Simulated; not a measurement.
{"formula": "CoPtSn4", "space_group": "P4/mmm", "property": "relaxed structure and formation energy", "method": {"name": "r²SCAN", "program": "our DFT code", "known_error": "On alloys and other crystals with few anions or none in our tests, it missed measured formation enthalpies by 0.05 eV per atom and volumes by 1.5% on average. Its competing phases and elements may have used any of our builds. Put on one zero, their energies agreed within 0.13 meV per atom in nine of ten, but about one magnetic run in fifty ended in another state."}, "notes": ["A learned potential took the relaxation's first steps, and DFT finished it. No distortion of lower symmetry was looked for, except any that an order of spins or orbitals brings, so the crystal may be unstable against one.", "The values with spin–orbit coupling rest on a further run, with no atom moved. All the others leave it out. In our tests on six compounds, our DFT code and VASP differed by 0.01 eV per atom on average in the coupling's effect on the formation energy.", "The hull is built from a list of measured and predicted phases of these elements, in the same method. Most of those were relaxed by a learned potential and then loosely by DFT, which in a few left the potential's cell as it was.", "In our tests the cohesive energies of 22 transition metals missed by 0.4 eV per atom on average, and a compound carries its elements' errors in proportion.", "The states at the Fermi level are averaged over about 0.1 eV.", "The formation energy is relative to ferromagnetic fcc Co (lower in r²SCAN than its usual form), fcc Pt and grey Sn.", "r²SCAN puts the magnetic metals Cr, Fe and Co too low in energy beside many of their compounds, so one that has been made can seem unstable, most of all where that element is among its competing phases. In our tests, the formation energies of CoSb, Co₂P, Zr₂Co, HfCo₂, FeGe, FeSi and Cr₃Si lay about 0.1 to 0.2 eV per atom above measured ones, but those of Pt's alloys with Cr or Fe (CrPt₃, FePt, FePt₃ and Fe₃Pt) lay about as far below. r²SCAN puts grey tin, the reference for Sn, about 0.1 eV per atom too far below white tin, the metal (against the real difference in Mehl et al., arXiv:2010.07168). So a metal's formation energy can be about 0.1 eV too high for each Sn atom, as our fit to measured intermetallics also finds, with a wide scatter. That changes its energy above the hull only where elemental Sn is a competing phase."], "values": {"formation_energy_eV_per_atom": -0.197, "energy_above_hull_meV_per_atom": 22, "cohesive_energy_eV_per_atom": 4.11, "band_gap_eV": 0.0, "states_at_fermi_level_per_eV_per_atom": 0.27, "unenhanced_sommerfeld_coefficient_mJ_per_K2_per_mol_of_atoms": 0.63, "density_g_per_cm3": 9.64, "volume_Å3_per_atom": 20.92, "magnetic_order": "none", "formation_energy_with_spin_orbit_eV_per_atom": -0.186, "band_gap_with_spin_orbit_eV": 0.0, "states_at_fermi_level_with_spin_orbit_per_eV_per_atom": 0.27, "dimensions_of_bonding": 3, "is_polar": false, "nearest_neighbours_Å": {"Co–Sn": 2.69, "Pt–Sn": 2.78}, "neighbours": {"Co": "8 Sn at 2.69 Å [cube]", "Pt": "8 Sn at 2.78 Å [cube]", "Sn": "2 Co at 2.69 Å, 2 Pt at 2.78 Å and 6 Sn (1 at 3.03, 4 at 3.14 and 1 at 3.35 Å)"}, "lowest_mixture_of_other_formulas": [{"formula": "PtSn2", "space_group": "Fm-3m", "share_of_atoms": 0.5, "formation_energy_eV_per_atom": -0.438, "structure_is_from": "the Materials Project"}, {"formula": "Sn", "share_of_atoms": 0.333}, {"formula": "Co", "share_of_atoms": 0.167}], "energy_above_that_mixture_meV_per_atom": 22}, "structure": {"cell": {"a": 4.438, "c": 6.372}, "sites": [["Co", "1a", 0, 0, 0], ["Pt", "1d", 0.5, 0.5, 0.5], ["Sn", "4i", 0, 0.5, 0.2375]], "relaxed_in": "r²SCAN", "before_relaxation": {"source": "a calculated one from the Open Quantum Materials Database", "space_group": "P4/mmm", "cell": {"a": 4.492, "c": 6.446}, "sites": [["Co", "1a", 0, 0, 0], ["Pt", "1d", 0.5, 0.5, 0.5], ["Sn", "4i", 0, 0.5, 0.2377]]}}, "notes_on_the_results": {"notes": ["Another structure of this formula, one built by analogy with a form of CoNiSi₄, in space group R-3m, lies 8 meV per atom below the crystal. That structure has a formation energy of −0.205 eV per atom and 20.9 Å³ per atom, and is listed with 6 atoms in its primitive cell. On its own mesh of k-points, that structure's gap is zero in r²SCAN.", "The relaxed crystal is itself among the listed phases, one from OQMD.", "No lower state came from starting with parallel or opposed spins."]}, "run_times": {"relaxation_and_ground_state": ["The learned potential PET-OMat, first guess at the structure, which DFT may not use (6 atoms): 9 s on 4 vCPUs (AMD EPYC).", "Our DFT code, r²SCAN single point, 10 runs: from 5 s (6 atoms, 256 k-points, light settings) to 24 s (12 atoms, 128 k-points, spin-polarised, light settings) on 4 vCPUs, summing to 2.1 min.", "Our DFT code, r²SCAN relaxation, 2 runs (6 atoms): 14 s (294 k-points, 5 steps) and 25 s (720 k-points, 4 steps) on 4 vCPUs (Intel Xeon).", "Our DFT code, r²SCAN single point with band energies (6 atoms, 384 k-points, bands at 186 k-points): 3 s on one H100 GPU.", "Our DFT code, r²SCAN single point with density of states (6 atoms, 245 k-points, 1,960-point k-mesh for the density of states): 13 s on 4 vCPUs (AMD EPYC).", "Our DFT code, r²SCAN+SOC single point with density of states (6 atoms, 245 k-points, 1,960-point k-mesh for the density of states): 4 s on one H100 GPU.", "Together these used 12 vCPU-minutes and 7 s of an H100."]}}